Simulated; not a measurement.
{"formula": "C28H18Br4CoF2N2O2", "space_group": "C2", "property": "relaxed structure and formation energy", "method": {"name": "r²SCAN+rVV10", "program": "dft", "known_error": "On molecular and organic crystals with hydrogen in our tests, none with a Hubbard U, it put 14 formation energies 0.1 eV per atom below their measured enthalpies, and made volumes 5% too small, on average. Its competing phases and elements may have used any of our builds. Put on one zero, their energies agreed within 0.13 meV per atom in nine of ten, but about one magnetic run in fifty ended in another state."}, "notes": ["The hull is built from a list of measured and predicted phases of these elements, in the same method. Most of those were relaxed by a learned potential and then loosely by DFT, which in a few left the potential's cell as it was.", "In our tests the cohesive energies of 22 transition metals missed by 0.4 eV per atom on average, and a compound carries its elements' errors in proportion.", "The formation energy leaves out zero-point energy, which matters with so much hydrogen.", "The cohesive energy is relative to free atoms, and not to free molecules.", "An organic compound can lie far above the hull and still keep, since its bonds change only over high barriers.", "The groups are judged by their atoms' distances, and leave out bonds to metals.", "A label such as H1 counts that element's sites, in the structure's order.", "Our list of phases has no other structure of this formula, so none was compared.", "Without a U, the gap in r²SCAN+rVV10 of a compound with moments on an open d shell can be several times too narrow.", "r²SCAN+rVV10 can choose the wrong magnetic order, or give one to a crystal that really has none."], "caution": "Some of these results are doubtful; see the notes after them.", "values": {"formation_energy_eV_per_atom": -0.111, "energy_above_hull_meV_per_atom": 310, "cohesive_energy_eV_per_atom": 5.13, "band_gap_eV": 1.58, "gap_is_direct": false, "least_direct_gap_eV": 1.6, "density_g_per_cm3": 2.15, "volume_Å3_per_atom": 11.27, "magnetic_order": "ferromagnetic", "kind_of_order_is_decided_in_this_method": false, "net_moment_μB_per_formula_unit": 3.0, "covalent_groups_of_non_metals_per_formula_unit": {"C14H9Br2FNO": 2}, "dimensions_of_bonding": 0, "is_polar": true, "nearest_neighbours_Å": {"H–C": 1.08, "C–O": 1.29, "N–C": 1.29, "C–F": 1.35, "C–C": 1.37, "C–Br": 1.9, "Co–O": 1.93}, "neighbours": {"N": "2 C at 1.29 and 1.46 Å (117° apart) and 1 Co at 1.98 Å", "H1, H2, H3, H4, H5, H6, H7, H8 and H9": "1 C at 1.08 to 1.10 Å", "Co": "2 O at 1.93 Å and 2 N at 1.98 Å [CoO₂N₂, with angles of 94, 104, 128 and 140°]", "C1": "2 H at 1.10 Å (107° apart), 1 N at 1.46 Å and 1 C at 1.50 Å (N–C–C 113°)", "C2, C4, C8, C9, C10 and C14": "1 H at 1.08 to 1.09 Å and 2 C at 1.37 to 1.41 Å (C–C–C 118 to 121°)", "C3 and C7": "2 C at 1.37 to 1.42 Å (121 to 124° apart) and 1 Br at 1.90 Å", "C5": "1 H at 1.09 Å, 1 N at 1.29 Å and 1 C at 1.44 Å (N–C–C 127°)", "C6 and C12": "3 C at 1.39 to 1.50 Å", "C11": "1 F at 1.35 Å and 2 C at 1.38 Å", "C13": "1 O at 1.29 Å and 2 C at 1.42 and 1.43 Å", "O": "1 C at 1.29 Å and 1 Co at 1.93 Å (C–O–Co 125°)", "Br1 and Br2": "1 C at 1.90 Å", "F": "1 C at 1.35 Å"}, "lowest_mixture_of_other_formulas": [{"formula": "C", "share_of_atoms": 0.474}, {"formula": "NH4Br", "space_group": "P-43m", "share_of_atoms": 0.21, "formation_energy_eV_per_atom": -0.6, "structure_is_from": "the Materials Project"}, {"formula": "(H3O)F", "space_group": "Pnma", "share_of_atoms": 0.175, "formation_energy_eV_per_atom": -1.363, "structure_is_from": "the Materials Project"}, {"formula": "CH4", "space_group": "I-43m", "share_of_atoms": 0.088, "formation_energy_eV_per_atom": -0.258, "structure_is_from": "the Materials Project"}, {"formula": "CoBr2", "space_group": "P-3m1", "share_of_atoms": 0.053, "formation_energy_eV_per_atom": -0.627, "structure_is_from": "the Materials Project"}], "energy_above_that_mixture_meV_per_atom": 310}, "structure": {"cell": {"a": 14.761, "b": 9.187, "c": 11.182, "beta": 122.08}, "sites": [["N", "4c", 0.0331, 0.0093, 0.8688], ["H", "4c", 0.0159, 0.0909, 0.3322], ["H", "4c", -0.0014, 0.3899, 0.6374], ["H", "4c", 0.0465, 0.2634, 0.1173], ["H", "4c", 0.0803, 0.9306, 0.3291], ["H", "4c", 0.0854, 0.649, 0.4916], ["H", "4c", 0.1424, 0.0905, 0.8266], ["H", "4c", 0.1818, 0.6364, 0.0192], ["H", "4c", 0.2008, 0.4022, 0.1444], ["H", "4c", 0.2392, 0.5057, 0.5212], ["Co", "2a", 0, 0.9142, 0], ["C", "4c", 0.051, 0.0369, 0.2784], ["C", "4c", 0.0752, 0.4213, 0.7287], ["C", "4c", 0.0815, 0.5229, 0.8259], ["C", "4c", 0.1271, 0.2362, 0.2018], ["C", "4c", 0.1301, 0.0372, 0.9042], ["C", "4c", 0.1433, 0.1232, 0.2942], ["C", "4c", 0.1687, 0.3624, 0.7504], ["C", "4c", 0.1664, 0.6714, 0.5774], ["C", "4c", 0.1785, 0.5603, 0.9428], ["C", "4c", 0.2128, 0.3151, 0.2165], ["C", "4c", 0.1854, 0.7797, 0.6738], ["C", "4c", 0.2261, 1.0003, 0.0349], ["C", "4c", 0.228, 0.9, 0.1341], ["C", "4c", 0.247, 0.0928, 0.4053], ["O", "4c", 0.1439, 0.8422, 0.1223], ["Br", "4c", 0.044, 0.6131, 0.2026], ["Br", "4c", 0.1641, 0.2287, 0.618], ["F", "4c", 0.1009, 0.8532, 0.6599]], "relaxed_in": "r²SCAN+rVV10", "before_relaxation": {"source": "a measured one from the Crystallography Open Database", "space_group": "C2", "cell": {"a": 14.692, "b": 9.76, "c": 11.049, "beta": 120.71}, "sites": [["N", "4c", 0.0351, 0, 0.8675], ["H", "4c", 0.015, 0.0769, 0.3252], ["H", "4c", 0.0147, 0.4037, 0.6538], ["H", "4c", 0.0466, 0.248, 0.1314], ["H", "4c", 0.0772, 0.9453, 0.3282], ["H", "4c", 0.1098, 0.6604, 0.5189], ["H", "4c", 0.1396, 0.0836, 0.8416], ["H", "4c", 0.1817, 0.6214, 0.0061], ["H", "4c", 0.1837, 0.3856, 0.1565], ["H", "4c", 0.2466, 0.519, 0.5474], ["Co", "2a", 0, 0.9021, 0], ["C", "4c", 0.0474, 0.0308, 0.2788], ["C", "4c", 0.0795, 0.4273, 0.7318], ["C", "4c", 0.0848, 0.5239, 0.8264], ["C", "4c", 0.1158, 0.2291, 0.2017], ["C", "4c", 0.1304, 0.0315, 0.9051], ["C", "4c", 0.1361, 0.1196, 0.2901], ["C", "4c", 0.172, 0.3658, 0.7543], ["C", "4c", 0.1791, 0.6768, 0.5902], ["C", "4c", 0.1797, 0.5576, 0.9423], ["C", "4c", 0.1975, 0.3116, 0.2165], ["C", "4c", 0.2028, 0.783, 0.6809], ["C", "4c", 0.2248, 0.9961, 0.0336], ["C", "4c", 0.228, 0.9, 0.1321], ["C", "4c", 0.2387, 0.0936, 0.3931], ["O", "4c", 0.1441, 0.8403, 0.1203], ["Br", "4c", 0.0391, 0.615, 0.2038], ["Br", "4c", 0.1658, 0.2397, 0.6203], ["F", "4c", 0.122, 0.8631, 0.6661]]}}, "measured": ["Measured at an unlisted temperature: a = 14.692 Å, b = 9.760 Å, c = 11.049 Å and β = 120.71° (Yu et al., Acta Crystallographica E, 2012; COD 2236276). The relaxed volume is 5.7% smaller. In the measured cell, the relaxed fractional coordinates put every atom but H within 0.30 Å of its measured place, and every H within 0.38 Å. A measured place of H is often rough, above all where it was found with X-rays, which hardly see H and put it too near the atom that it is bonded to. One C atom's 2 nearest C in the measured crystal lie at a mean of 1.35 Å, and in the relaxed one the same atoms lie at a mean of 1.38 Å. Either the calculation or the measurement may be at fault, since published coordinates are often much less sure than the cell."], "notes_on_the_results": {"notes": ["DFT reaches this structure both by itself and after a learned potential has taken the relaxation's first steps. No distortion of lower symmetry was looked for, except any that an order of spins or orbitals brings, so the crystal may be unstable against one.", "Its volume ends 6% smaller than in the measured structure from which it began. The calculation leaves out thermal and zero-point expansion.", "The strongest bonds, judged by their lengths, form separate CoC₂₈O₂N₂H₁₈Br₄F₂ groups, and the shortest contact between those is H–O at 2.43 Å. Between atoms other than H it is O–Br at 2.97 Å.", "The formation energy is relative to N₂ molecules, H₂ molecules, ferromagnetic fcc Co (lower in r²SCAN+rVV10 than its usual form), graphite, O₂ molecules, solid Br₂ and F₂ molecules.", "The magnetic order is undecided, since the lowest states are too close to rank with confidence. The spins lie 8.7 Å or more apart and hardly couple, so they would be paramagnetic at all but the lowest temperatures.", "The band gap is indirect, from Γ to the zone-boundary point k = (1, 0, −0.5). Both edges of the gap belong to the minority spin. The least direct gap within one spin lies at the zone-boundary point k = (1, 0, −0.5). Here k is in the reciprocal axes of the conventional cell."]}, "run_times": {"relaxation_and_ground_state": ["The learned potential PET-OMat, first guess at the structure, which DFT may not use (57 atoms): 21 s on 4 vCPUs (Intel Xeon).", "r²SCAN+rVV10 single point, 14 runs: from 10 s (57 atoms, 16 k-points, spin-polarised) to 49 s (57 atoms, 60 k-points, spin-polarised) on 16 vCPUs, summing to 5.5 min.", "r²SCAN+rVV10 relaxation, 11 runs: from 16 s (57 atoms, 60 k-points, 2 steps) to 3.6 min (57 atoms, 16 k-points, spin-polarised, 15 steps) on 16 vCPUs, summing to 12 min.", "r²SCAN+rVV10 single point with band energies, 2 runs (57 atoms, 60 k-points, spin-polarised): 70 s (bands at 19 k-points) and 2.2 min (bands at 59 k-points) on 16 vCPUs (Intel Xeon).", "Together these used 5.5 vCPU-hours."]}}